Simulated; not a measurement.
{"formula": "Ta4AlC3", "space_group": "P6_3/mmc", "property": "a first look at the phonon spectrum and its stability", "method": {"name": "harmonic phonons in a learned potential, starting from the crystal as relaxed in r²SCAN", "program": "the learned potential PET-OMat", "settings": {"potential": "PET-OMat"}, "run_in": "PET-OMat", "by_quantity": ["standard entropy: PET-OMat, harmonic, on a structure that the potential relaxed and DFT didn't, at 298 K", "heat capacity: PET-OMat, harmonic, at constant volume, on a structure that the potential relaxed and DFT didn't, at 298 K", "highest phonon at Γ without LO–TO splitting: PET-OMat, harmonic, on a structure that the potential relaxed and DFT didn't"], "in_general": "The potential, and not DFT, relaxes the crystal. Force constants come from moving each atom in a supercell. A potential has no electric fields or spins, so the LO–TO splitting is missing. In PET-MAD, 14 of 217 non-magnetic crystals known at room temperature have imaginary modes, and nine in ten of the stable ones' entropies lie within 8% of measured ones (CRC Handbook; Robie and Hemingway, 1995). The potential gives the forces, and no DFT is run. Our own scripts relax the crystal, and find the force constants and frequencies at the calculated wavevectors. phonopy interpolates, and the scripts sum over its modes.", "caveats": ["Two forms have this group. This is α, of the Ti₄AlN₃ type, and β is calculated apart."]}, "notes": ["Dispersion: every mode's frequency in cm⁻¹ along three lines from Γ, in the reciprocal axes of the conventional cell, up to the wave that doubles the primitive cell. A point with * is interpolated."], "structure": {"cell": {"a": 3.125, "c": 24.168}, "sites": [["Ta", "4e", 0, 0, 0.1574], ["Ta", "4f", "1/3", "2/3", 0.0553], ["Al", "2c", "1/3", "2/3", 0.25], ["C", "2a", 0, 0, 0], ["C", "4f", "1/3", "2/3", 0.6079]], "relaxed_in": "r²SCAN", "starting_structure": "a measured one from the Crystallography Open Database"}, "values": {"has_no_imaginary_phonon_by_a_learned_potential": true, "lowest_optical_phonon_at_Γ_(negative_if_imaginary)_by_a_learned_potential_in_cm⁻¹": 41, "highest_phonon_at_Γ_without_the_LO_shift_by_a_learned_potential_in_cm⁻¹": 693, "lowest_phonon_among_the_waves_that_double_the_cell_(negative_if_imaginary)_by_a_learned_potential_in_cm⁻¹": 25, "most_imaginary_phonon_(negative_or_0_if_there_is_none)_by_a_learned_potential_in_cm⁻¹": 0, "top_of_the_phonon_spectrum_by_a_learned_potential_in_cm⁻¹": 699, "mean_phonon_frequency_by_a_learned_potential_in_cm⁻¹": 346, "ratio_of_the_lowest_phonon_gap's_upper_edge_to_its_lower_(1_if_there_is_no_gap)_by_a_learned_potential": 1.4, "zero-point_energy_by_a_learned_potential_in_meV_per_atom": 64.3, "vibrational_entropy_at_298_K_by_a_learned_potential_in_J/(K·mol_of_atoms)": 22.1, "harmonic_heat_capacity_at_298_K_by_a_learned_potential_in_J/(K·mol_of_atoms)": 19.1}, "notes_on_the_results": {"notes": ["Harmonic phonons in the learned potential PET-OMat, which learned PBE, from moving each atom in a supercell at least 10 Å across. The potential itself relaxed the crystal, to 12.91 Å³ per atom, and every value here is for that structure, which DFT didn't relax.", "Stability: no mode is imaginary at the wavevectors that were calculated, and the interpolation finds none between them, though it can miss a weak instability to a uniform strain.", "At Γ the optical modes are at 41 (×2), 61 (×2), 61, 79 (×2), 93, 118 (×2), 121 (×2), 124, 124 (×2), 125 (×2), 171, 183, 192, 195, 200 (×2), 200 (×2), 352, 352, 565 (×2), 566 (×2), 588, 598, 610, 628, 661 (×2), 662 (×2), 668 (×2), 669 (×2), 686 and 693 cm⁻¹. The whole spectrum's top is 699 cm⁻¹.", "On the zone's boundary, where a wave doubles the cell, the lowest mode at each point is 25 cm⁻¹ at A, 115 cm⁻¹ at M and 118 cm⁻¹ at L. The softest has 93% of its kinetic energy on Ta, and moves the atoms mostly perpendicular to c.", "Branches, with each element's share of their kinetic energy: 28 from 0 to 251 cm⁻¹ (85% Ta, 14% Al); 2 from 352 to 363 cm⁻¹ (97% Al); 18 from 565 to 699 cm⁻¹ (99% C). The widest gap between them spans 202 cm⁻¹. The lowest gap runs from 251 to 352 cm⁻¹, and the frequency of its upper edge is 1.40 times that of its lower edge.", "The mean frequency is 346 cm⁻¹. By element it is 151 for Ta, 255 for Al and 636 for C. At 298 K the root-mean-square displacement along one axis, averaged over all directions, is 0.049 Å for Ta, 0.080 Å for Al and 0.057 Å for C.", "The zero-point energy is 64.3 meV per atom, and the vibrational free energy, with it, is 32 meV per atom at 298 K, −63 at 600 K and −244 at 1000 K. At 298 K the entropy is 22.1 and the heat capacity at constant volume 19.1 J/(K·mol of atoms), which is 77% of 3R. These leave out anharmonicity, thermal expansion and any part of the electrons or spins.", "Along (ζ, 0, 0), ζ = 0: 0 (×3), 41 (×2), 61 (×2), 61, 79 (×2), 93, 118 (×2), 121 (×2), 124, 124 (×2), 125 (×2), 171, 183, 192, 195, 200 (×4), 352, 352, 565 (×2), 566 (×2), 588, 598, 610, 628, 661 (×2), 662 (×2), 668 (×2), 669 (×2), 686, 693; ζ = 1/4*: 86, 95, 99, 101, 101, 103, 110, 113, 128, 130, 134, 136, 138, 141, 142, 145, 154, 155, 162, 164, 171, 178, 179, 183, 196, 196, 231, 232, 356 (×2), 571 (×2), 588, 591, 602, 603, 635, 643, 645, 652, 663, 664, 668, 668, 672, 672, 688, 688; ζ = 1/2: 115, 121, 121, 124, 128, 129, 134, 140, 140, 146, 149, 150, 151, 152, 152, 155, 174, 175, 178, 180, 183 (×2), 184, 185, 192, 192, 251 (×2), 362 (×2), 594 (×2), 615, 616, 633 (×2), 633, 635, 651, 654, 667, 668, 669, 670, 675, 676, 699, 699.", "Along (ζ, ζ, 0), ζ = 0: as above; ζ = 1/3: 125, 126, 132 (×2), 134 (×2), 149, 150, 156 (×2), 157 (×2), 164, 167, 170 (×2), 171 (×2), 173 (×2), 176 (×2), 176, 179, 224 (×2), 237, 237, 363 (×2), 610 (×2), 611 (×2), 629, 629, 643 (×2), 643 (×2), 669, 670, 673, 674, 677 (×2), 678 (×2); ζ = 1/2: 115, 121, 121, 124, 128, 129, 134, 140, 140, 146, 149, 150, 151, 152, 152, 155, 174, 175, 178, 180, 183 (×2), 184, 185, 192, 192, 251 (×2), 362 (×2), 594 (×2), 615, 616, 633 (×2), 633, 635, 651, 654, 667, 668, 669, 670, 675, 676, 699, 699.", "Along (0, 0, ζ), ζ = 0: as above; ζ = 1/4*: 13 (×2), 19, 36 (×2), 53, 65 (×2), 77 (×2), 99, 118 (×2), 120, 121 (×2), 124 (×2), 125 (×2), 173, 181, 193, 195, 200 (×4), 352, 352, 566 (×4), 589, 595, 614, 626, 661 (×2), 662 (×2), 668 (×2), 669 (×2), 687, 692; ζ = 1/2: 25 (×4), 37 (×2), 72 (×4), 111 (×2), 120 (×4), 125 (×4), 177 (×2), 194 (×2), 200 (×4), 352 (×2), 566 (×4), 592 (×2), 620 (×2), 662 (×4), 668 (×4), 690 (×2)."]}, "run_times": {"this_calculation": ["The learned potential PET-OMat, relaxation, and finite-displacement phonons in a supercell (384 atoms, 96 displacements): 65 s on 4 vCPUs (Intel Xeon).", "phonopy, phonon spectrum and thermal properties from given force constants (16 atoms): 2 s on 4 vCPUs (AMD EPYC).", "phonopy, phonon dispersion from given force constants (16 atoms): 2 s on 4 vCPUs (AMD EPYC).", "Together these used 4.6 vCPU-minutes."]}}